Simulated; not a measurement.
{"formula": "TaFeNiRu", "space_group": "Pmmm", "property": "plasma frequency and Fermi velocity", "method": {"name": "r²SCAN", "program": "The DFT code and BoltzTraP2 26.3.1", "known_error": "In our tests on 28 metals, its plasma frequencies missed the measured ones by 13% in the median and were mostly too high, most of all in the magnets Fe and FeSn, at 1.7 and 2.6 times the measured."}, "notes": ["BoltzTraP2 interpolated the bands from 595 irreducible k-points. The sums over the Fermi surface are at 300 K, without spin–orbit coupling. The plasma frequency is Drude's, unscreened. All electrons are taken to have one mean free path λ, which isn't calculated. Correlations that make electrons heavier are left out.", "These are the figures of the magnetic order that is given, and can change much with that order.", "The remaining notes are on the crystal's structure and ground state.", "r²SCAN puts the magnetic metals Cr, Fe and Co too low in energy beside many of their compounds, so one that has been made can seem unstable, most of all where that element is among its competing phases.", "r²SCAN can give a metal moments that are too large, or that the real one lacks, and can choose the wrong order."], "values": {"plasma_frequency_eV": 4.77, "rms_fermi_velocity_1e5_m_per_s": 4.95, "resistivity_times_mean_free_path_1e-16_ohm_m2": 11.4, "lowest_plasma_frequency_eV": 4.43, "highest_plasma_frequency_eV": 5.04, "resistivity_times_mean_free_path_along_best_axis_1e-16_ohm_m2": 10.0, "resistivity_times_mean_free_path_along_worst_axis_1e-16_ohm_m2": 13.5, "spin_polarisation_of_current_percent": -41}, "structure": {"cell": {"a": 3.619, "b": 3.78, "c": 3.893}, "sites": [["Ta", "1a", 0, 0, 0], ["Fe", "1g", 0, 0.5, 0.5], ["Ni", "1d", 0.5, 0, 0.5], ["Ru", "1f", 0.5, 0.5, 0]], "relaxed_in": "r²SCAN", "starting_structure": "a calculated one from the Alexandria database"}, "ground_state": {"method": "r²SCAN", "program": "dft", "energy_above_hull_meV_per_atom": 81, "magnetic_order": "ferromagnetic"}, "notes_on_the_results": {"notes": ["The plasma frequency is 5.04 eV along a, 4.82 along c and 4.43 along b, with a root mean square of 4.77.", "The resistivity times λ is 10.0 × 10⁻¹⁶ Ω m² along a, 11.1 along c and 13.5 along b, with a harmonic mean of 11.4.", "The mean plasma frequency is 2.59 eV for the majority spin and 4.01 eV for the minority spin, which add in squares. In these sums the two spins have 0.11 and 0.36 states per eV and atom, with root-mean-square velocities of 5.59 and 4.74 × 10⁵ m/s. With one relaxation time, the current's spin polarisation is 41%, in favour of the minority spin."]}, "run_times": {"this_property": ["r²SCAN single point with band energies, 3 runs (4 atoms, 3,744 k-points, spin-polarised): from 10 s (bands at 225 k-points) to 21 s (bands at 595 k-points) on 16 vCPUs (AMD EPYC), summing to 46 s.", "BoltzTraP2, band interpolation and Boltzmann transport, 2 runs (4 atoms, 9 bands): 11 s (225 irreducible k-points) and 13 s (595 irreducible k-points) on 4 vCPUs (AMD EPYC).", "Together these used 14 vCPU-minutes."]}}